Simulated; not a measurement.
{"step": "Ru(C2H5)Cp(CO)2* → Ru(C2H5)Cp(CO)* + CO*", "abbreviations": {"Cp": "cyclopentadienyl, C5H5"}, "face": "Ru(10-11)", "about": "Part of a network of reactions for the thermal atomic layer deposition of Ru on itself. The slab was cut from the crystal at rev-vdW-DF2's lattice (a = 2.711, c = 4.276 Å), and is 6.5 Å thick, with its lowest 50% of atoms held. In rev-vdW-DF2 its surface energy is 10% above that of the lowest face that was tried, (0001). In rev-vdW-DF2's tests of this slab with Cl, CO and an adatom, a finer k-mesh than the energies' moved an energy of adsorption by up to 0.02 eV (1.0%), a wider cell (where the site was the same) by 0.008 eV (0.4%), and more held layers by 0.09 eV (4.8%), where the percentages are of those energies' mean size.", "method": "Plane-wave PAW DFT in our DFT code. rev-vdW-DF2 made the structures and vibrations, from starts that learned potentials proposed, and r²SCAN+rVV10, optB88-vdW and RPBE are single points on those structures. optB88-vdW is close kin to rev-vdW-DF2, so their agreement shows little, and RPBE has no dispersion, so it binds large fragments too weakly. A star marks what is adsorbed. Each fragment is alone in its cell on a clean face, where a film that grows is crowded and rough. Energies are electronic, with no zero-point energy unless they say so. The slab is Ru96, with its lowest 48 atoms held, in a cell of 1.59 nm² by 25 Å, with a dipole correction. Its k-mesh is 2×2 shifted for structures and 2×2 shifted for energies, which are extrapolated from a Gaussian smearing of 0.2 eV. Each energy had a search for lower electronic states. rev-vdW-DF2's also tested for a magnet, and the other methods have spin only where it found one. Wavenumbers are with the slab held still, so by the reduced mass the stretch of a bond to one of its atoms is too low, by up to about half where that atom is much the lighter. Reactants and products are each at their lowest found, and apart, from runs that aren't among those timed here. For a metal complex that any cycle doses, a whole silane, H2, O2, O3 and N2O, that is only among the forms in which it lands from the gas. Free molecules and solids were relaxed in rev-vdW-DF2 too, in cells and meshes of their own, and each method has one cutoff for them and the slab. Atoms count as bonded within 1.22 times the sum of their covalent radii plus 0.1 Å, and hollows of different stacking aren't told apart.", "search": "The learned potential PET-MAD began 18 scans and 40 guesses with the bonds half made, and refined the lowest, which it also tried at 24 other places. Another learned potential climbed from 32 copies of the lowest tops. DFT tried 4 of the lowest paths, and a lower one may exist. Moves between sites and conformers are taken to be faster than the step. One calculator jumped between all these structures, which is the likely cause of any warning on its trajectory's energy.", "known_errors": ["Against 15 barriers of small molecules on Ru, Rh, Ir and NiAl, derived from measurements (three are those of functionals that match molecular beams, one of them RPBE), the mean absolute error was 0.41 eV (46% of the mean size) in rev-vdW-DF2, 0.50 (55%) in r²SCAN+rVV10, 0.35 (39%) in optB88-vdW and 0.16 (18%) in RPBE. On average rev-vdW-DF2 put the 7 from the gas 0.56 eV (77%) too low, the 5 splittings on the surface 0.29 eV (31%) too low and the 3 recombinations 0.28 eV (22%) too high. In rev-vdW-DF2, 29 differences between them of over 0.2 eV (0.87 on average) were 58% off, and 86% had the right sign. So rev-vdW-DF2 missed our pass mark (0.2 eV and 25%, with differences under 50% off and 85% right in sign). RPBE met it. Trends between faces are barely tested. No measured case had a halogen, a precursor or a large ligand, or was on Mo or a silicide.", "In all 26 whole reactions that were checked against tabulated enthalpies (of metal halides, carbonyls and RuO₄), all four methods put the way from the gaseous precursor to the film too far uphill, by a mean 1.6 to 1.9 eV a molecule (47% to 57% of the mean size). Their spread doesn't show this error, and how it's shared among the steps is unknown.", "A random 162 steps were searched again on PET-MAD alone, about three times as hard and from another seed. In rev-vdW-DF2 its top was over 0.1 eV lower (about 14% of a typical barrier) in 24, and that much higher in 11. Only 10 of the lower ones were converged saddles that lead to the products, and those were at most 0.5 eV lower.", "As a test of the program alone, VASP made r²SCAN+rVV10 single points on the same structures for 1099 steps of smaller fragments without spin. Its barriers differed from our DFT code's by a mean 0.004 eV (0.6% of their mean size), and by at most 0.03."], "outcome": "The top is a saddle that was converged on DFT's forces, with a negative curvature along its mode. DFT relaxations from its two sides gave the structures before and after it. Those could stop at 0.05 eV/Å, so either may be a shelf and no true minimum. The saddle's mode hardly changes the reacting Ru–C distance, so it's mainly another motion, such as a turn, a slide or an approach to the slab.", "top_above_the_reactants_eV": {"r²SCAN+rVV10": 0.44, "optB88-vdW": 0.25, "RPBE": 0.18}, "top_above_the_free_molecule_eV": {"rev-vdW-DF2": -3.19, "r²SCAN+rVV10": -3.71, "optB88-vdW": -3.04, "RPBE": -0.55, "range": "3.16 eV, 120% of their mean size (0.67 eV without RPBE)", "signs": "agree"}, "reaction_energy_eV": {"rev-vdW-DF2": -1.21, "r²SCAN+rVV10": -1.3, "optB88-vdW": -1.21, "RPBE": -1.4, "range": "0.19 eV, 15% of their mean size (0.09 eV without RPBE)", "signs": "agree"}, "rates": {"about": "By transition-state theory, at kT/h over the highest in free energy of the top and the two sides, with no tunnelling, diffusion or count of equivalent paths. Where two fragments meet, a constant is per site, and is to be multiplied by both coverages. The adsorbate's atoms vibrate harmonically on a rigid slab, with imaginary modes and those under 50 cm⁻¹ raised to that, which understates the entropy of what is loosely bound.", "°C": [200, 300, 400], "forward": {"rev-vdW-DF2_zero_point_change_to_the_top_eV": 0.05, "rev-vdW-DF2_prefactor_over_the_top_at_300_°C_per_s": "1.3e+13", "log10_rate_constant_per_s": {"rev-vdW-DF2": [8.3, 9.1, 9.7], "r²SCAN+rVV10": [7.9, 8.8, 9.5], "optB88-vdW": [10.0, 10.5, 10.9], "RPBE": [10.7, 11.1, 11.4], "range": [2.8, 2.3, 1.9], "range_without_RPBE": [2.1, 1.7, 1.4]}}, "backward": {"rev-vdW-DF2_zero_point_change_to_the_top_eV": 0.11, "rev-vdW-DF2_prefactor_over_the_top_at_300_°C_per_s": "2.2e+11", "log10_rate_constant_per_s": {"rev-vdW-DF2": [-7.0, -3.9, -1.7], "r²SCAN+rVV10": [-8.3, -4.9, -2.6], "optB88-vdW": [-5.3, -2.5, -0.5], "RPBE": [-6.6, -3.5, -1.4], "range": [3.0, 2.4, 2.1], "range_without_RPBE": [3.0, 2.4, 2.1]}}, "from_the_gas": {"about": "Of an ideal gas that is trapped at every collision, and then either leaves or takes this step, on 15 sites a nm².", "collisions_per_site_and_s_at_10_Pa": [5100.0, 4600.0, 4300.0], "log10_chance_per_collision": {"rev-vdW-DF2": [0.0, 0.0, 0.0], "r²SCAN+rVV10": [0.0, 0.0, 0.0], "optB88-vdW": [0.0, 0.0, 0.0], "RPBE": [-1.1, -2.1, -2.8], "range": [1.1, 2.1, 2.8], "range_without_RPBE": [0.0, 0.0, 0.0]}}}, "in_rev-vdW-DF2": {"apart": {"Ru(C2H5)Cp(CO)2*": "Ru to 4 Ru; C to 1 Ru; C to 2 Ru (×2); H to 1 Ru; O to 2 Ru; C to 3 Ru; O to 1 Ru", "Ru(C2H5)Cp(CO)*": "Ru to 4 Ru; C to 1 Ru (×5); C to 2 Ru; O to 1 Ru", "CO*": "C to 4 Ru"}, "along_the_path": {"before": {"eV_against_the_top_on_the_structures_mesh": -0.16, "parting_Ru1–C21_Å": 2.06, "bonded": "Ru to 3 Ru; C to 2 Ru (×2); O to 2 Ru; O to 1 Ru"}, "top": {"eV_against_the_top_on_the_structures_mesh": 0.0, "parting_Ru1–C21_Å": 2.17, "bonded": "Ru to 3 Ru; C to 2 Ru; O to 2 Ru; C to 1 Ru"}, "after": {"eV_against_the_top_on_the_structures_mesh": -0.7, "parting_Ru1–C21_Å": 3.66, "bonded": "Ru to 4 Ru; H to 1 Ru; C to 2 Ru; O to 2 Ru; C to 3 Ru"}}, "at_the_top": {"bonds_to_the_slab_Å": {"Ru1–Ru(s)": [2.8, 2.84, 2.96], "C19–Ru(s)": [2.0, 2.02], "O20–Ru(s)": [2.21, 2.27], "C21–Ru(s)": [1.93]}, "own_bonds_Å": {"Ru1–C2": 2.22, "C2–C5": 1.51, "Ru1–C9": 2.28, "Ru1–C11": 2.32, "C9–C11": 1.43, "Ru1–C13": 2.28, "C11–C13": 1.44, "Ru1–C15": 2.22, "C13–C15": 1.44, "Ru1–C17": 2.23, "C9–C17": 1.42, "C15–C17": 1.43, "Ru1–C19": 2.14, "C19–O20": 1.32, "Ru1–C21": 2.17, "C21–O22": 1.21}, "bader_charge_e": -0.86, "bader_charges_e": {"Ru1": 0.63, "C2": -0.13, "C5": 0.03, "C9": -0.08, "C11": -0.12, "C13": -0.1, "C15": -0.09, "C17": -0.07, "C19": 0.23, "O20": -1.05, "C21": 0.61, "O22": -1.12}, "work_function_eV": {"clean": 5.2, "with_it": 4.34}, "d_band_centre_of_the_bonded_atoms_when_clean_eV": -1.38, "largest_move_of_a_slab_atom_Å": 0.11, "wavenumbers_cm-1": "26i 51 63 77 89 104 124 148 166 208 216 242 259 274 285 308 317 330 349 358 404 428 467 543 549 570 580 655 782 801 812 830 845 885 899 923 952 981 989 1012 1033 1049 1098 1143 1150 1212 1236 1331 1344 1356 1367 1396 1401 1428 1431 1583 2657 2913 2968 2990 3009 3012 3105 3145 3150 3162", "structure_Å": "Ru1 0.00 0.00 2.11; C2 1.96 -0.70 2.88; H3 2.50 -1.18 2.03; H4 1.72 -1.51 3.57; C5 2.88 0.33 3.51; H6 3.77 -0.18 3.92; H7 2.41 0.87 4.35; H8 3.23 1.08 2.79; C9 -1.48 -0.73 3.68; H10 -1.73 -1.78 3.80; C11 -2.18 0.22 2.87; H12 -3.13 0.04 2.35; C13 -1.50 1.48 2.98; H14 -1.82 2.41 2.53; C15 -0.38 1.30 3.86; H16 0.32 2.08 4.16; C17 -0.39 -0.06 4.30; H18 0.32 -0.50 5.00; C19 1.07 1.61 1.18; O20 1.85 2.60 1.56; C21 0.09 -2.12 1.65; O22 0.29 -3.09 2.36; Ru(s) 1.48 0.27 -0.25; Ru(s) -0.28 -1.81 -0.22; Ru(s) -0.60 1.90 0.08; Ru(s) 3.21 2.35 -0.25; Ru(s) 1.14 4.08 0.09"}}, "notes": ["Whatever has over nine atoms other than H is in a wider cell than the rest. Each energy is taken against its own cell's clean slab."], "doubts": ["Some of these results are doubtful; see the notes after them."], "notes_on_the_results": {"doubts": ["Ru(C2H5)Cp(CO)* is 0.73 eV higher in rev-vdW-DF2 in the lowest pose found with no bond past the usual limit."]}, "run_times": ["a search for a fragment's poses with the learned potential PET-MAD (118 atoms): 1,679 s on 16 vCPUs (Intel Xeon).", "a search for a step's saddles with the learned potential PET-MAD (118 atoms): 1,190 s on 16 vCPUs (AMD EPYC).", "rev-vdW-DF2 search for a saddle and its ends in our DFT code, with the learned potential PET-MAD choosing the steps, 2 runs (118 atoms): 2,732 to 6,537 s each on 16 vCPUs (Intel Xeon).", "rev-vdW-DF2 relaxation of a slab in our DFT code (96 atoms): 107 s on 16 vCPUs (Intel Xeon).", "rev-vdW-DF2 single point on a slab in our DFT code, with a search for lower electronic states, 3 runs (96 to 118 atoms): 45 to 571 s each on 16 vCPUs (AMD EPYC, Intel Xeon).", "r²SCAN+rVV10 single point on a slab in our DFT code, with a search for lower electronic states, 2 runs (96 to 118 atoms): 422 to 1,204 s each on 16 vCPUs (Intel Xeon).", "optB88-vdW single point on a slab in our DFT code, with a search for lower electronic states, 2 runs (96 to 118 atoms): 58 to 125 s each on 16 vCPUs (AMD EPYC, Intel Xeon).", "RPBE single point on a slab in our DFT code, with a search for lower electronic states, 2 runs (96 to 118 atoms): 39 to 170 s each on 16 vCPUs (AMD EPYC, Intel Xeon).", "searches for saddles and their ends with a learned potential, and not DFT (118 atoms): 22 s on one shared H100.", "rev-vdW-DF2 force constants of an adsorbate by finite differences in our DFT code, 4 runs (118 atoms): 1,364 to 2,141 s each on 16 vCPUs (AMD EPYC, Intel Xeon)."]}